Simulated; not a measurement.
{"formula": "NiGeS", "space_group": "Pca2_1", "property": "band gap", "method": {"name": "HSE06, without phonons or spin–orbit coupling, but for the values that name the coupling", "program": "dft", "known_error": "In our tests on eight compounds of Cr, Fe, Co or Ni without moments, HSE06's gap was always wider than the measured one, by 0.5 to 2.3 eV, about as much as it lay above plain r²SCAN's."}, "notes": ["HSE06's band edges were sought on its k-mesh, at points where the ground state's bands lie at or near their edges, and where its own levels pointed to a narrower gap. So a place that symmetry doesn't fix is usually taken from those bands, and is only rough.", "The change that spin–orbit coupling makes to the gap is from HSE06 made self-consistent with it.", "Coordinates of k are in the reciprocal axes of the conventional cell."], "values": {"band_gap_eV": 0.39, "gap_type": "indirect", "valence_top_at": "near k = (0.28, 0.3, 0.01)", "conduction_bottom_at": "near k = (0, 0.06, 0)", "least_direct_gap_eV": 0.58, "least_direct_gap_at": "near k = (0, 0.19, 0)", "band_gap_with_spin_orbit_eV": 0.37, "least_direct_gap_with_spin_orbit_eV": 0.56}, "structure": {"cell": {"a": 5.618, "b": 5.65, "c": 5.594}, "sites": [["Ni", "4a", 0.0058, 0.2372, 0], ["Ge", "4a", 0.1181, 0.628, 0.1143], ["S", "4a", 0.12, 0.1309, 0.3779]], "relaxed_in": "r²SCAN", "starting_structure": "a calculated one, made by putting other elements into a structure from the Materials Project or the Crystallography Open Database and relaxing it with the learned potential PET-OMat"}, "ground_state": {"method": "r²SCAN", "program": "dft", "energy_above_hull_meV_per_atom": 11, "band_gap_eV": 0.19, "magnetic_order": "none"}, "notes_on_the_results": {"notes": ["The remaining notes are on the crystal's structure and ground state.", "The crystal lies 11 meV per atom above another structure of this formula, one from our own calculations in space group Pmn2_1."]}, "run_times": {"this_property": ["HSE06 single point with band energies, 6 runs (12 atoms): from 40 s (54 k-points, bands at 8 k-points) to 2.0 min (5×5×5 k-mesh, bands at 11 k-points) on 16 vCPUs (AMD EPYC), summing to 6.6 min.", "HSE06 single point, 2 runs (12 atoms): 41 s (54 k-points) and 91 s (5×5×5 k-mesh) on 16 vCPUs (AMD EPYC).", "r²SCAN+SOC single point with band energies (12 atoms, 96 k-points, with a search for the band edges over many further k-points): 19 s on 16 vCPUs (AMD EPYC).", "HSE06+SOC single point with band energies, 4 runs (12 atoms, 54 k-points): from 2.5 min (bands at 1 k-point) to 4.2 min (bands at 6 k-points) on 32 vCPUs (AMD EPYC), summing to 14 min.", "Together these used 9.8 vCPU-hours."]}}